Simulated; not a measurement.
{"formula": "BaLa2In2O7", "space_group": "P4_2/mnm", "property": "point defect", "of": {"defect": "Zr on La's site"}, "method": {"name": "r²SCAN supercell at one k-point, searched from several starting structures in PBEsol, relaxed in VASP, given its energies by single points in our DFT code, corrected for its size, and set against HSE06's band edges", "program": "VASP 6.6.1 for the supercells' structures, with our DFT code for their energies, our DFT code for the band edges and the permittivity, and pydefect 0.10.1 for the correction", "known_error": "Twenty donors' levels were 0.15 eV from measured ones on average, but the seven deeper than 0.1 eV were 0.4 off and the worst 1.4; formation energies were 0.5 eV off for Schottky and Frenkel pairs, nearly all in halides, and a like calculation of neutral oxygen vacancies was 0.8 eV off. All those tests but the oxygen vacancies' had VASP's energies for the supercells, and not our DFT code's. The cells weren't relaxed again in our DFT code, which would usually change the energies only slightly."}, "notes": ["Charges from +1 to −1 were calculated, in a supercell of 96 atoms whose images lie 8.4 Å apart. There, at one mean-value k-point, away from Γ, VASP relaxed eleven defect structures with PBEsol, and then, with r²SCAN, the best at each charge that the defect held. A relaxation stops, often at its first step in the second functional, once it is predicted to gain under 4 meV more in the first or 8 meV in the second, and that gain is counted. One that runs out of steps may have up to 50 meV left. The size correction (after Kumagai and Oba) uses a static permittivity of 22.", "Each charge's spin was chosen at a k-point that splits degenerate levels, and in PBEsol unless another came close there, so a higher one may be the true one. Only the nearest neighbours are listed, so longer bonds may be left out. HSE06 often makes so wide a gap too narrow, by a few tenths of an eV or, in the widest, by over 2 eV, so levels may lie further from one edge or both than is given, and one just inside the true gap may be missed. The edges' error also passes into the formation energies of charged states, and of those with a shallow or localised carrier.", "The remaining notes are on the crystal's structure and ground state.", "The gap in r²SCAN is typically 20 to 30% too narrow, by our tests."], "values": {"host_band_gap_eV": 4.08, "stable_charges": [1, -1], "transition_levels": [{"charges": "+1/-1", "above_valence_band_eV": 3.68, "below_conduction_band_eV": 0.4}], "formation_energy_with_fermi_level_at_valence_band_top_eV": {"+1": -0.9, "-1": 6.45}, "formation_energy_with_fermi_level_in_mid_gap_eV": 1.14, "growth_for_these_energies": {"favours_the_defect": "most", "chemical_potentials_from_elements_at_0_K_eV": {"Zr": -5.91, "La": -4.62}, "in_equilibrium_with": ["elemental In", "solid LaInO₃ from the Materials Project", "solid BaIn₂O₄ from OQMD", "solid BaZrO₃ from the Materials Project"]}}, "structure": {"cell": {"a": 5.942, "c": 20.798}, "sites": [["Ba", "4f", 0.2421, 0.2421, 0], ["La", "8j", 0.2257, 0.2257, 0.1846], ["In", "8j", 0.2424, 0.2424, 0.3989], ["O", "4e", 0, 0, 0.0914], ["O", "4e", 0, 0, 0.3679], ["O", "4g", 0.2969, 0.7031, 0], ["O", "8h", 0, 0.5, 0.1131], ["O", "8j", 0.3136, 0.3136, 0.29]], "relaxed_in": "r²SCAN", "starting_structure": "a measured one from the Crystallography Open Database"}, "ground_state": {"method": "r²SCAN", "program": "our DFT code", "energy_above_hull_meV_per_atom": 0, "magnetic_order": "none"}, "notes_on_the_results": {"notes": ["Aligned by the mean electrostatic potential, HSE06's valence-band top lies 0.65 eV below r²SCAN's, and its conduction-band bottom 0.17 eV above r²SCAN's, whose gap is 3.27 eV with the supercell's settings. Unless it is said below, a deep level stays put while those edges move, so its depth changes by that edge's shift.", "The formation energies and levels are from single points in our DFT code with r²SCAN, at the same k-point, on the structures that VASP relaxed: the perfect cell's and the defect's at charges of +1, 0 and −1. The elements' energies are our DFT code's too, as the chemical potentials are. The structures, the spins and the orbitals that decide which states count are VASP's. So are r²SCAN's own gap and band edges above.", "The level (+1/−1) takes more than one electron at once (negative U), and there the charge 0 lies 0.39 eV higher by a hydrogen-like estimate.", "At a charge of +1, it has 7 O at 1.99 to 2.54 Å, where La had 7 O at 2.31 to 2.71 Å. At a charge of −1, it has 6 O at 1.99 to 2.36 Å, where La had 7 O at 2.31 to 2.71 Å (of which 1 O is now 3.76 Å away), and one O atom has moved 2.1 Å off its site.", "Where Zr has a partly filled d or f shell, its levels are less sure, since r²SCAN misplaces such a shell. At a charge of −1 the extra electrons spread widely from each of the search's usual starting structures that settled in PBEsol, whose conduction band lies too low. So four distorted starting structures were relaxed again at a k-point where that band lies 1.00 eV higher. The lowest structure that kept those electrons localised was relaxed in r²SCAN at the usual k-point, and kept them there too.", "O₂ is taken as no richer than at 1000 K and 1 bar, and all else is at 0 K. With the Fermi level less than 0.90 eV above the valence-band top its energy is below zero, so it would form until it had pushed the Fermi level back."]}, "run_times": {"this_property": ["Our DFT code, r²SCAN single point (48 atoms, 16 k-points): 24 s on 4 vCPUs (AMD EPYC).", "Our DFT code, HSE06 single point with band energies (48 atoms, 16 k-points, bands at 1 k-point): 5.1 min on 32 vCPUs (AMD EPYC).", "Our DFT code, r²SCAN single point with band energies (48 atoms, 36 k-points, bands at 4 k-points): 16 s on 16 vCPUs (AMD EPYC).", "Our DFT code, r²SCAN DFPT Γ-point phonons, permittivity and Born charges with their ground state (48 atoms, 16 k-points, further k-points of its own for the field's response): 3.8 min on 16 vCPUs (AMD EPYC).", "pydefect, finite-size charge corrections, 16 runs: 2 to 7 s each on 4 vCPUs, summing to 47 s.", "Our DFT code, r²SCAN single point, 4 runs (96 atoms, 1 k-point): from 29 s to 4.6 min (spin-polarised) on 4 vCPUs (Intel Xeon), summing to 9.9 min.", "Its runs, timed or not, include those on the perfect crystal, and any on an element, but not those behind its hull of competing phases."]}}